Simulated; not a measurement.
{"formula": "ZrO2", "space_group": "Pca2_1", "property": "point defect", "of": {"defect": "Cu on Zr's site"}, "method": {"name": "r²SCAN supercell at one k-point, searched from several starting structures in PBEsol, relaxed in VASP, given its energies by single points in our DFT code, corrected for its size, and set against HSE06's band edges, with VASP's changes of energy in a larger supercell of 192 atoms", "program": "VASP 6.6.1 for the supercells' structures, with our DFT code for their energies, our DFT code for the band edges and the permittivity, and pydefect 0.10.1 for the correction", "known_error": "Twenty-nine levels of Ti to Cu, nearly all in tetrahedral semiconductors, were 0.2 eV from measured ones on average, but both in gaps of over 3.5 eV were 0.8 too high; formation energies were 0.5 eV off for Schottky and Frenkel pairs, nearly all in halides, and a like calculation of neutral oxygen vacancies was 0.8 eV off; those tests had no larger supercell. This method failed a later check on 3d metals on a host atom's site, though it would have passed without the cases in Ge. It missed 8 of 35 measured levels, and we allowed at most a fifth. With each missed one put at a band edge, it was off by 19% of the gap on average, and a guess of mid-gap by 23%. That leaves out 10 more, which it hadn't been run for. Of the 19 in hosts other than Ge it missed 1, and was off by 10%, against that guess's 24%. All those tests but the oxygen vacancies' had VASP's energies for the supercells, and not our DFT code's. The cells weren't relaxed again in our DFT code, which would usually change the energies only slightly. A capture's relaxation and emission peak are more sensitive to that."}, "notes": ["Charges from +3 to −3 were calculated, in a supercell of 96 atoms whose images lie 10.6 Å apart. There, at one mean-value k-point, away from Γ, VASP relaxed 82 defect structures with PBEsol, and then, with r²SCAN, the best at each charge that the defect held. A relaxation stops, often at its first step in the second functional, once it is predicted to gain under 4 meV more in the first or 8 meV in the second, and that gain is counted. One that runs out of steps may have up to 50 meV left. The size correction (after Kumagai and Oba) uses a static permittivity of 22 to 28 by axis.", "Where Cu has a partly filled d or f shell, its levels are less sure, since r²SCAN misplaces such a shell.", "No charge more positive than +3 was calculated, though it may reach one, so a level may be missing, and the formation energy too high. Each charge's spin was chosen at a k-point that splits degenerate levels, and in PBEsol unless another came close there, so a higher one may be the true one. Only the nearest neighbours are listed, so longer bonds may be left out. HSE06 often makes so wide a gap too narrow, by a few tenths of an eV or, in the widest, by over 2 eV, so levels may lie further from one edge or both than is given, and one just inside the true gap may be missed. The edges' error also passes into the formation energies of charged states, and of those with a shallow or localised carrier.", "The remaining notes are on the crystal's structure and ground state.", "The gap in r²SCAN is typically 20 to 30% too narrow, by our tests."], "caution": "Some of these results are doubtful; see the notes after them.", "values": {"host_band_gap_eV": 5.5, "stable_charges": [3, 1, -1, -2, -3], "further_charges_may_be_stable": true, "transition_levels": [{"charges": "+3/+1", "above_valence_band_eV": 0.89, "below_conduction_band_eV": 4.61}, {"charges": "+1/-1", "above_valence_band_eV": 1.18, "below_conduction_band_eV": 4.32}, {"charges": "-1/-2", "above_valence_band_eV": 1.95, "below_conduction_band_eV": 3.54}, {"charges": "-2/-3", "above_valence_band_eV": 3.69, "below_conduction_band_eV": 1.8}], "formation_energy_with_fermi_level_at_valence_band_top_eV": {"+3": 0.35, "+1": 2.13, "-1": 4.48, "-2": 6.43, "-3": 10.13}, "formation_energy_with_fermi_level_in_mid_gap_eV": 0.94, "growth_for_these_energies": {"favours_the_defect": "most", "chemical_potentials_from_elements_at_0_K_eV": {"Cu": -0.44, "Zr": -8.98}, "in_equilibrium_with": ["O₂ gas at 1000 K and 1 bar", "solid CuO from the Materials Project"]}, "unpaired_electrons": {"+3": 0, "+1": 2, "-1": 2, "-2": 1, "-3": 0}, "capture_of_a_carrier": {"charge_before": -1, "captures": "electron", "zero_phonon_line_eV": 3.54, "relaxation_energy_eV": null, "mean_phonon_energy_meV": null, "huang_rhys_factor": null, "classical_barrier_to_nonradiative_capture_eV": null, "emission_peak_if_radiative_eV": null, "emission_width_at_300_K_eV": null}}, "structure": {"cell": {"a": 5.287, "b": 5.073, "c": 5.098}, "sites": [["Zr", "4a", 0.0306, 0.2336, 0], ["O", "4a", 0.1342, 0.4323, 0.3582], ["O", "4a", 0.2294, 0.9637, 0.7512]], "relaxed_in": "r²SCAN", "starting_structure": "a calculated one from the Materials Project"}, "ground_state": {"method": "r²SCAN", "program": "our DFT code", "energy_above_hull_meV_per_atom": 17, "magnetic_order": "none"}, "notes_on_the_results": {"notes": ["Aligned by the mean electrostatic potential, HSE06's valence-band top lies 0.73 eV below r²SCAN's, and its conduction-band bottom 0.38 eV above r²SCAN's, whose gap is 4.39 eV with the supercell's settings. Unless it is said below, a deep level stays put while those edges move, so its depth changes by that edge's shift.", "The formation energies and levels are from single points in our DFT code with r²SCAN, at the same k-point, on the structures that VASP relaxed: the perfect cell's and the defect's at charges of +3, +2, +1, 0, −1, −2 and −3. The elements' energies are our DFT code's too, as the chemical potentials are. The structures, the spins, the orbitals that decide which states count, the changes in the larger supercell and the relaxation that follows a capture are VASP's. So are r²SCAN's own gap and band edges above, and the energy by which the perfect crystal traps a carrier, which therefore compares only roughly with the energies here.", "With r²SCAN, VASP also relaxed the states that are stable or nearly so in a larger supercell, of 192 atoms whose images lie 14.4 Å apart, and corrected them likewise. That changed their energies by +0.06 eV at +3, +0.04 eV at +2, 0.00 eV at +1, 0.00 eV at 0, +0.01 eV at −1, +0.03 eV at −2 and +0.01 eV at −3. The results include those changes, while the structures, the relaxation that follows a capture and any other state's energy are the first cell's. Counting from the valence-band top, the first cell alone gave (+3/+1) at 0.92 eV; (+1/−1) at 1.17 eV; (−1/−2) at 1.93 eV; (−2/−3) at 3.71 eV.", "The level (+3/+1) takes more than one electron at once, but the energy at a charge of +2 isn't settled, so a negative U isn't shown. The level (+1/−1) takes more than one electron at once, but the energy at a charge of 0 isn't settled, so a negative U isn't shown.", "At a charge of −3, it has 3 O at 1.90 to 2.07 Å, where Zr had 7 O at 2.04 to 2.27 Å (of which 4 O are now 2.67 to 3.29 Å away), and lies 1.0 Å off the site. At a charge of −2, with one unpaired electron and 69% of the atoms' spin on one Cu, it has 5 O at 1.96 to 2.23 Å, where Zr had 7 O at 2.04 to 2.27 Å (of which 2 O are now 2.63 to 2.76 Å away), and lies 0.3 Å off the site. At a charge of −1, with two unpaired electrons and 48% of the atoms' spin on one Cu, it has 5 O at 1.97 to 2.12 Å, where Zr had 7 O at 2.04 to 2.27 Å (of which 2 O are now 2.46 to 2.78 Å away), and lies 0.3 Å off the site. At a charge of +1, with two unpaired electrons and 47% of the atoms' spin on one Cu, it has 6 O at 1.93 to 2.16 Å, where Zr had 7 O at 2.04 to 2.27 Å (of which 1 O is now 2.79 Å away), and lies 0.5 Å off the site, and one O atom has moved 0.9 Å off its site, and two O have formed a bond of 1.49 Å. At a charge of +3, it has 5 O at 1.80 to 2.18 Å, where Zr had 7 O at 2.04 to 2.27 Å (of which 2 O are now 2.79 to 2.86 Å away), and lies 1.0 Å off the site, and one O atom has moved 1.8 Å off its site, and two O have formed a bond of 1.46 Å.", "At a charge of −1 the defect can capture an electron from the conduction-band bottom, which frees 3.54 eV. The energy that the atoms then give to phonons is too sensitive to the small forces that were left on the initial structure, so it isn't given, and nor is what follows from it. Any error in HSE06's gap passes into these energies. Transitions within Cu's own d or f shells weren't calculated. The electron is taken from its band's edge, though by this method it first traps itself in this crystal, by perhaps 0.28 eV, which would lower the zero-phonon line by as much.", "This method gives each carrier all of its band edge's move from r²SCAN to HSE06, or none of it, though a carrier may really take a part. Carriers that several atoms near the defect share, or that spread widely only in the larger supercell, are given none, which may leave the calculated state too low at a charge of +3, +2, +1, 0 and −1. So the energy at a charge of +2 or 0 turns on that, and isn't settled.", "These numbers aren't settled, and are only for information. With the Fermi level at the valence-band top, the formation energy came out at 1.41 eV at a charge of +2 and 3.48 eV at 0.", "O₂ is taken as no richer than at 1000 K and 1 bar, and all else is at 0 K. With the Fermi level less than 2.28 eV below the conduction-band bottom its energy is below zero, so it would form until it had pushed the Fermi level back.", "The remaining notes are on the crystal's structure and ground state.", "The crystal lies 17 meV per atom above another structure of this formula, a measured one (COD 2300296) in space group P2_1/c."]}, "run_times": {"this_property": ["Our DFT code, r²SCAN single point, 9 runs: from 4 s (12 atoms, 72 k-points) to 90 s (96 atoms, 1 k-point, spin-polarised, charged cell) on 4 vCPUs, summing to 8.6 min.", "Our DFT code, HSE06 single point with band energies (12 atoms, 36 k-points, bands at 8 k-points): 55 s on 16 vCPUs (Intel Xeon).", "Our DFT code, r²SCAN single point with band energies (12 atoms, 128 k-points, bands at 4 k-points): 6 s on 4 vCPUs (AMD EPYC).", "Our DFT code, r²SCAN DFPT Γ-point phonons, permittivity and Born charges with their ground state (12 atoms, 72 k-points, further k-points of its own for the field's response): 13 s on 16 vCPUs (AMD EPYC).", "pydefect, finite-size charge corrections, 92 runs: 2 to 4 s each on 4 vCPUs, summing to 3.7 min.", "Its runs, timed or not, include those on the perfect crystal, and any on an element, but not those behind its hull of competing phases."]}}